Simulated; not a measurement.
{"formula": "In2GaAs3", "space_group": "I-4m2", "property": "lattice thermal conductivity", "of": {"temperature_K": 600}, "method": {"name": "the phonons' Boltzmann equation with three-phonon, four-phonon and isotope scattering, and wave-like tunnelling between branches, on forces from r²SCAN+rVV10", "program": "The DFT code, phono3py 4.13 and FourPhonon 1.3, with our own scripts for the force constants", "known_error": "In our test of r²SCAN near 300 K on 44 crystals that are bonded in three dimensions, it lay typically 13% above single crystals' measured values and 50% above polycrystals', and one in ten was off by a factor of 2."}, "notes": ["In and Ga are ordered here on sites with like surroundings, over which a real sample may mix them at random. The conductivity is the ordered model's. Scattering by disorder is left out, so the disordered alloy's may be several times lower, above all where it mixes unlike masses.", "The conductivity is a mean over directions, for the perfect lattice as it is at 0 K, whether or not that survives to this temperature.", "The force constants were fitted to the forces in 156 randomly displaced supercells, without the long-range forces of Born charges, for which the crystal's gap in r²SCAN+rVV10 is too narrow.", "The strongest bonds set the cubic forces' share, which says little of a loosely held atom.", "The carriers' medians are weighted by the heat that each mode carries, and that of the free path needn't be the product of the other two. These medians follow whichever modes still carry the heat, so more scattering can raise them.", "Branches are counted from the lowest at each wavevector.", "The phonons' mesh has 1,734 wavevectors, and a listed mode's share of the heat is that of all its equivalent wavevectors together. The modes nearest Γ also stand for the longer waves that the mesh misses, so their shares, and those of the lowest frequencies, depend on the mesh. The four-phonon rates are sampled at random, so the lifetime and share of a mode that is scattered mostly that way can be far off.", "Tunnelling between branches is in the conductivity, and is left out of the shares of the heat and of the medians.", "The grains' walls are taken to scatter every phonon. The values by axis within one grain have the bulk crystal's tunnelling.", "An element's sites are numbered in the order in which the structure lists them.", "Wavevectors q are in the reciprocal axes of the conventional cell."], "caution": "The crystal's structure or ground state is in some doubt; see the notes after the results.", "structure": {"cell": {"a": 4.19, "c": 17.892}, "sites": [["In", "4e", 0, 0, 0.3373], ["Ga", "2a", 0, 0, 0], ["As", "2c", 0, 0.5, 0.25], ["As", "4f", 0, 0.5, 0.5748]], "relaxed_in": "r²SCAN+rVV10", "starting_structure": "a calculated one from the Materials Project"}, "values": {"conductivity_W_per_m_K": 7.1, "conductivity_by_axis_W_per_m_K": {"a": 7.8, "b": 7.8, "c": 5.9}, "isotopically_pure_conductivity_W_per_m_K": 7.1, "conductivity_in_100_nm_grains_W_per_m_K": 3.6, "conductivity_by_axis_within_one_100_nm_grain_W_per_m_K": {"a": 4.1, "b": 4.1, "c": 2.7}, "frequency_below_which_heat_is_carried_in_100_nm_grains_cm-1": {"50%": 52, "90%": 126}, "percent_of_heat_by_the_lowest_three_branches_in_100_nm_grains": 55, "lattice_thermal_diffusivity_mm2_per_s": 4.6, "isochoric_heat_capacity_MJ_per_m3_K": 1.56, "heat_carriers": {"median_free_path_nm": 110, "median_speed_km_per_s": 2.2, "median_lifetime_ps": 48, "percent_of_heat_capacity_that_carries_half_the_heat": 0.88}, "frequency_below_which_heat_is_carried_cm-1": {"50%": 38, "90%": 101}, "percent_of_heat_by_frequency_cm-1": {"0 to 20": 16, "20 to 40": 38, "40 to 60": 25, "60 to 80": 6, "80 to 100": 5, "100 to 120": 4, "120 to 140": 3, "over 140": 3}, "percent_of_heat_by_branch": {"1": 27, "2": 24, "3": 22, "4": 6, "5": 3, "6": 3, "7 to 18": 14}, "modes_that_carry_the_most_heat": [{"branch": 3, "at": "q = (1/17, 0, 0)", "equivalent_wavevectors": 4, "frequency_cm-1": 22, "speed_km_per_s": 4.5, "lifetime_ps": 160, "percent_of_heat": 4.6}, {"branch": 3, "at": "q = (1/17, 1/17, 0)", "equivalent_wavevectors": 4, "frequency_cm-1": 29, "speed_km_per_s": 4.2, "lifetime_ps": 140, "percent_of_heat": 3.1}, {"branch": 3, "at": "q = (1/17, 0, 1/3)", "equivalent_wavevectors": 8, "frequency_cm-1": 36, "speed_km_per_s": 4.5, "lifetime_ps": 49, "percent_of_heat": 3.0}, {"branch": 1, "at": "q = (1/17, 0, 0)", "equivalent_wavevectors": 4, "frequency_cm-1": 9, "speed_km_per_s": 1.9, "lifetime_ps": 530, "percent_of_heat": 2.6}, {"branch": 3, "at": "q = (0, 0, 1/3)", "equivalent_wavevectors": 2, "frequency_cm-1": 26, "speed_km_per_s": 4.2, "lifetime_ps": 140, "percent_of_heat": 2.5}, {"branch": 2, "at": "q = (1/17, 0, 0)", "equivalent_wavevectors": 4, "frequency_cm-1": 13, "speed_km_per_s": 2.7, "lifetime_ps": 240, "percent_of_heat": 2.4}, {"branch": 1, "at": "q = (1/17, 0, 1/3)", "equivalent_wavevectors": 8, "frequency_cm-1": 16, "speed_km_per_s": 2.1, "lifetime_ps": 170, "percent_of_heat": 2.2}, {"branch": 2, "at": "q = (1/17, 0, 1/3)", "equivalent_wavevectors": 8, "frequency_cm-1": 18, "speed_km_per_s": 2.2, "lifetime_ps": 140, "percent_of_heat": 2.1}], "heat_capacity_weighted_anharmonic_linewidth_percent_of_frequency": 2.1, "cubic_forces_at_classical_thermal_displacements_percent_of_harmonic": 24, "four_phonon_percent_of_heat_carrying_phonons_scattering": 26, "tunnelling_percent_of_conductivity": 2}, "ground_state": {"method": "r²SCAN+rVV10", "program": "dft", "energy_above_hull_meV_per_atom": 21, "magnetic_order": "none"}, "notes_on_the_results": {"notes": ["The conductivity would be 43% higher without four-phonon scattering, and 1% lower in the relaxation-time approximation.", "Our own correction for the longest sound waves, which phono3py's mesh samples poorly, gives 12% of the conductivity.", "Tunnelling isn't calculated again for the mean values without four-phonon scattering, with one isotope of each element and in grains, but is held at 0.14 W/(m K).", "By the fitted force constants, the lowest optical mode at Γ is 51 cm⁻¹, moving the atoms mostly perpendicular to c, with 66% of its kinetic energy on In and 32% on As (19% on As1 and 13% on As2); and the lowest mode of the waves that double the cell, at the zone-boundary point q = (0, 0, 1), is 41 cm⁻¹, moving the atoms mostly perpendicular to c, with 45% of its kinetic energy on In, 39% on As (36% on As2) and 16% on Ga.", "A separate calculation of its harmonic spectrum, by frozen waves, found no imaginary mode at its own wavevectors.", "The remaining notes are on the crystal's structure and ground state.", "In r²SCAN+rVV10, a gap as narrow as this crystal's is often half the real one, or less."]}, "run_times": {"this_property": ["Drawing of randomly displaced supercells: 1 s on 4 vCPUs (AMD EPYC).", "r²SCAN+rVV10 single point, 160 runs: from 13 s (18 atoms, 36 k-points) to 53 s (30 atoms, 4×4×4 k-mesh) on 16 vCPUs (AMD EPYC), summing to 58 min.", "phono3py and FourPhonon, phonon Boltzmann transport with three-phonon scattering and randomly sampled four-phonon processes, after a fit of force constants to given forces (6 atoms, 1,734 three-phonon q-points): 3.1 min on 16 vCPUs (Intel Xeon).", "Together these used 16 vCPU-hours."]}}